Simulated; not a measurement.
{"formula": "Y6GaAl2", "space_group": "Immm", "property": "surface energy and work function", "of": {"face": "(1 0 1)", "termination": "half a plane of Ga, with Y at 0.41 Å beneath it as cut"}, "method": {"name": "r²SCAN on a slab", "program": "dft", "known_error": "In our r²SCAN tests, work functions were 0.2 eV too low on average and up to 0.7 (37 faces of 16 crystals), and five elements' mean surface energies within 21% of measurement; compounds' are untested."}, "notes": ["The surface stress is rough: in our test on one face of a metal, it went from 0.8 to 1.9 N/m with the mesh and the thickness.", "The cut leaves half of one plane on each side, and a face that ends in a whole plane can have very different values.", "The cut breaks 20.0 Y–Y (3.67 to 3.73 Å), 8.6 Y–Al (3.08 to 3.25 Å), 8.6 Y–Ga (3.25 to 3.89 Å) and 1.4 Al–Al (2.77 Å) bonds per nm², for the two new faces together.", "The slab is bare and stoichiometric. A learned potential (PET-OMat) chose its cut and starting positions, from which r²SCAN relaxed it. A reconstruction may have been missed, and no other thickness was tried."], "structure": {"cell": {"a": 9.679, "b": 9.836, "c": 10.455}, "sites": [["Y", "8l", 0, 0.2917, 0.3239], ["Y", "8m", 0.1951, 0, 0.2469], ["Y", "8n", 0.1762, 0.2654, 0], ["Ga", "2a", 0, 0, 0], ["Ga", "2c", 0.5, 0.5, 0], ["Al", "4e", 0.357, 0, 0], ["Al", "4j", 0.5, 0, 0.3778]], "relaxed_in": "r²SCAN", "starting_structure": "a calculated one from the Alexandria database", "slab": {"atoms": 72, "thickness_A": 14.2, "surface_cell": {"a": 8.66, "b": 16.38, "gamma": 81.2}}}, "values": {"surface_energy_J_per_m2": 1.2, "work_function_eV": 3.32, "tensile_surface_stress_averaged_over_directions_N_per_m": 0.3, "outer_atoms_move_out_from_slab_middle_A": {"Ga": -0.65}}, "ground_state": {"method": "r²SCAN", "program": "dft", "energy_above_hull_meV_per_atom": 43, "magnetic_order": "none"}, "notes_on_the_results": {"notes": ["Another cut of this face gives 1.22 J/m², as the mean of its two sides."]}, "run_times": {"this_property": ["The learned potential PET-OMat, first guess at the structure, which DFT may not use (18 atoms): 13 s on 4 vCPUs (AMD EPYC).", "The learned potential PET-OMat, screening and relaxations of candidate slabs, 3 runs (at most 112 atoms): from 72 s (1 face) to 6.2 min (13 faces) on 16 vCPUs, summing to 9.2 min.", "r²SCAN relaxation in a fixed cell, 6 runs (cell with vacuum): from 43 s (36 atoms, 25 k-points, 5 steps) to 2.3 min (72 atoms, 15 k-points, 6 steps) on 16 vCPUs, summing to 8.6 min.", "r²SCAN single point, 12 runs: from 35 s (36 atoms, 49 k-points, cell with vacuum) to 4.2 min (72 atoms, 28 k-points, cell with vacuum) on 16 vCPUs, summing to 21 min.", "Together these used 10 vCPU-hours.", "These runs were for 6 cuts of its faces together."]}}